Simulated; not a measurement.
{"material": "amorphous SiO₂/largely crystalline HfO₂ with an oxide layer of 50% P and 50% Y", "family": "dipole layers between amorphous silica and largely crystalline hafnia", "design": {"dopant": "P", "codopant": "Y", "share": 50}, "added_cations_1e14_per_cm2": {"P": 3.63, "Y": 3.63}, "method": "Learned potentials made this structure. NEP89 quenched the two films, and PET-MAD relaxed them, and then, with every mass set to 25 u, melted the middle of the stack at 5000 K, held it at 3200 K for 4.5 ps, cooled it to 1400 K in 9 ps and then to 100 K, and relaxed it. r²SCAN at 500 eV (PAW, Γ point, dipole correction) then relaxed it for up to 12 steps, towards 0.12 eV/Å. Atoms tagged 0 stayed where the potentials put them, and those tagged 2 moved as one body. A threshold shift is the vacuum step of a blank, which is the same stack with a layer of HfO₂, less this stack's. In trials with P alone, no chain of bonds joined the silica to the hafnia in 3 of 16 cells. The shift of such a cell is that of two separate faces with the oxide between them, and not of a bonded gate stack.", "check_against_measurements": "This method missed its check: for six elements, differences between mean shifts were 0.32 V off, where 0.25 was allowed and predicting no change gives 0.44. That supports a large change's direction, and not its size. The other quantities are unchecked. No measured shift was compared for P. Measured with Y alone, in other stacks: −0.14 V for 0.1 nm of its oxide, and −0.22 V for 0.7 nm (Zheng et al., IEEE Transactions on Electron Devices, 2022).", "limits": "There is no silicon channel, gate metal or fixed charge, and the layer was put at the interface by hand. The potentials have no explicit long-range electrostatics. PET-MAD's energies favour large dipoles more than r²SCAN's do, so it probably exaggerates differences between layers. The slab's free faces can set its gap.", "note": "This is one small glass. Its step scatters by about 0.8 V from glass to glass, so only the mean of many is a prediction. A state's shares are as the DFT code divides it among the atoms, and another division would give other shares.", "caution": "Some of these results are doubtful; see the notes after them.", "zero_of_the_shifts": "The blank only adds HfO₂ to HfO₂, which should shift nothing, yet its vacuum step lies 0.26 ± 0.05 V from that of the stack with no layer, for an unknown cause. So the zero of these shifts is unsure by about that much, and those from the blank were mostly more negative than the measured ones.", "threshold_shift_of_all_cells_V": {"mean": -0.352, "standard_error": 0.103, "cells": 126, "mean_from_the_stack_with_no_layer": -0.091}, "r2SCAN": {"vacuum_step_hafnia_less_silica_eV": -2.251, "slab_gap_eV": 1.605, "highest_filled_state_shares": {"O": 0.94, "Si": 0.06, "Hf": 0.0, "Y": 0.0, "P": 0.0}, "lowest_empty_state_shares": {"O": 0.47, "Si": 0.0, "Hf": 0.49, "Y": 0.04, "P": 0.0}, "threshold_shift_V": 1.484, "largest_force_left_eV_per_angstrom": 0.059, "dopants": {"P": {"effective_coordination_number": 3.93, "oxygen_bond_angstrom": 1.537, "share_of_its_oxygens_on_Si": 0.19, "share_of_its_oxygens_on_Hf": 0.62}, "Y": {"effective_coordination_number": 5.08, "oxygen_bond_angstrom": 2.256, "share_of_its_oxygens_on_Si": 0.48, "share_of_its_oxygens_on_Hf": 0.57}}, "Si_O_Si_bridges": 41, "oxygens_on_one_Si": 14, "O_O_bonds": 0}, "structure_from_the_learned_potentials": {"cell_angstrom": [10.5, 10.5, 30.0], "elements": "O Si Si O O Si Si O O Si O O O O O O Si Si O O O O O Si O O O O O Si O O Si Si Si O O O O O Si O Si O O Si O Si O O O O O O Si Si Si O Si O Si O O O O O Si Si Si O O O O O Hf O O O O O Hf O Hf O Hf O O O O Hf O O O O O Hf O Hf Hf O Hf O O Hf Hf O O O O Hf O O Hf O O Hf Hf O Hf Hf O Hf Hf O O O Hf O O O O Hf O Hf O O Hf Hf O O O O O O O Y O O O O O O Y P O O O Y P O P O P O O O O Y", "tags": "100010010110110111110011000011111010011100101100100110011100101100100111222212212121221211222221122221211212112212211212111111212112211222111111111111111111111111111111", "positions_angstrom": [[1.209, 2.744, 10.951], [0.858, 0.258, 6.659], [0.683, 7.931, 6.311], [0.767, 7.976, 7.942], [5.01, 3.101, 11.948], [5.648, 7.048, 6.566], [1.409, 3.101, 6.724], [5.425, 8.007, 16.844], [6.904, 7.275, 5.514], [6.14, 1.936, 14.363], [5.383, 3.424, 14.44], [8.52, 2.298, 8.187], [4.53, 0.564, 17.289], [4.24, 0.584, 11.52], [2.857, 6.079, 8.031], [5.114, 0.743, 14.092], [10.402, 5.893, 12.54], [4.69, 1.978, 10.793], [10.108, 6.441, 11.05], [9.897, 1.632, 12.592], [10.346, 3.455, 6.466], [1.143, 9.414, 5.777], [10.248, 2.799, 15.418], [9.547, 3.946, 16.33], [4.306, 6.373, 5.91], [8.108, 4.556, 6.965], [7.948, 8.412, 7.598], [8.141, 2.042, 5.714], [5.921, 9.866, 18.913], [7.426, 2.495, 9.448], [5.615, 8.63, 14.428], [2.034, 8.214, 9.872], [7.076, 9.3, 11.037], [8.178, 8.204, 5.978], [8.365, 1.485, 12.104], [1.36, 10.481, 8.182], [1.685, 6.778, 5.784], [3.578, 2.722, 9.891], [6.484, 9.516, 9.584], [1.58, 2.443, 13.618], [8.206, 0.493, 6.267], [6.148, 6.028, 7.714], [4.98, 4.267, 13.049], [6.993, 0.261, 7.362], [10.363, 4.272, 12.646], [1.266, 2.27, 15.184], [1.627, 2.932, 8.311], [8.802, 3.104, 6.79], [9.911, 8.811, 9.762], [5.395, 8.51, 7.295], [6.852, 3.969, 9.216], [8.317, 2.424, 10.794], [4.153, 6.71, 10.393], [9.749, 0.4, 6.782], [2.838, 5.842, 6.437], [2.129, 3.471, 9.787], [9.17, 7.328, 10.073], [7.363, 1.925, 13.297], [6.639, 9.308, 8.031], [1.596, 1.596, 6.091], [0.519, 2.8, 12.396], [2.412, 4.269, 6.152], [7.946, 7.888, 11.072], [6.045, 1.693, 9.866], [9.667, 7.594, 5.788], [8.064, 9.692, 5.272], [2.8, 6.587, 9.617], [0.899, 9.18, 9.032], [7.376, 5.182, 8.282], [8.446, 6.22, 9.086], [6.089, 5.378, 12.894], [2.047, 5.076, 10.097], [4.599, 6.537, 22.916], [4.269, 8.287, 24.727], [3.12, 10.037, 24.301], [7.078, 4.787, 24.681], [8.77, 7.612, 17.692], [9.522, 8.29, 24.724], [7.12, 10.04, 22.721], [0.092, 5.157, 16.774], [0.456, 1.287, 23.195], [2.384, 6.023, 15.226], [5.713, 4.786, 23.202], [0.901, 2.907, 19.168], [3.123, 3.037, 24.299], [1.825, 4.792, 24.677], [2.437, 10.001, 18.768], [7.126, 6.531, 22.719], [5.763, 8.293, 21.147], [6.935, 10.016, 20.641], [4.596, 3.037, 22.908], [4.595, 10.04, 22.916], [9.847, 6.541, 22.911], [1.824, 1.287, 24.667], [9.521, 4.792, 24.728], [1.907, 10.296, 20.655], [4.565, 5.212, 16.884], [8.376, 6.538, 24.304], [5.711, 1.289, 23.206], [9.519, 1.283, 24.723], [8.374, 3.038, 24.309], [9.327, 6.573, 13.558], [1.871, 3.041, 22.715], [9.578, 1.754, 19.409], [4.144, 9.154, 17.972], [7.126, 3.038, 22.723], [0.342, 0.906, 20.844], [9.847, 3.041, 22.919], [5.785, 1.27, 21.116], [6.696, 0.794, 17.551], [9.841, 10.037, 22.906], [7.08, 8.287, 24.673], [2.055, 6.642, 20.452], [1.871, 10.034, 22.714], [1.875, 6.537, 22.714], [6.918, 2.908, 20.568], [10.279, 4.704, 19.077], [4.265, 1.292, 24.727], [4.319, 9.764, 13.06], [3.123, 6.536, 24.302], [3.533, 5.296, 20.778], [2.498, 3.471, 20.498], [5.308, 6.507, 20.401], [8.282, 8.592, 19.978], [8.861, 3.532, 20.182], [1.146, 8.367, 20.949], [0.462, 4.791, 23.2], [1.593, 5.849, 18.64], [1.828, 8.289, 24.671], [8.249, 4.72, 15.786], [6.867, 6.659, 19.082], [8.374, 10.037, 24.303], [7.077, 1.292, 24.682], [2.693, 4.945, 17.052], [3.753, 7.557, 19.443], [4.267, 4.783, 24.722], [0.46, 8.291, 23.196], [5.709, 8.288, 23.203], [0.88, 4.872, 20.927], [6.008, 4.679, 21.017], [6.719, 2.008, 15.89], [8.177, 1.125, 20.661], [6.458, 2.668, 18.549], [2.259, 3.091, 16.187], [3.286, 3.628, 18.62], [6.34, 4.082, 16.724], [9.232, 3.344, 17.801], [3.486, 4.948, 13.265], [7.042, 9.801, 16.157], [3.566, 7.504, 13.44], [8.006, 10.466, 11.646], [5.911, 8.897, 12.052], [7.013, 7.159, 13.129], [6.369, 8.504, 15.752], [0.534, 8.866, 15.359], [2.446, 9.92, 13.974], [7.459, 7.463, 15.351], [9.652, 7.073, 15.76], [2.774, 6.278, 13.747], [8.602, 0.664, 18.094], [8.288, 7.337, 19.104], [2.98, 1.537, 20.388], [1.817, 9.678, 15.345], [1.477, 0.722, 15.845], [9.261, 6.313, 19.722], [2.835, 9.095, 16.318], [1.42, 6.35, 12.965], [2.82, 1.617, 17.946]]}, "structure_after_r2SCAN": {"cell_angstrom": [10.5, 10.5, 30.0], "elements": "O Si Si O O Si Si O O Si O O O O O O Si Si O O O O O Si O O O O O Si O O Si Si Si O O O O O Si O Si O O Si O Si O O O O O O Si Si Si O Si O Si O O O O O Si Si Si O O O O O Hf O O O O O Hf O Hf O Hf O O O O Hf O O O O O Hf O Hf Hf O Hf O O Hf Hf O O O O Hf O O Hf O O Hf Hf O Hf Hf O Hf Hf O O O Hf O O O O Hf O Hf O O Hf Hf O O O O O O O Y O O O O O O Y P O O O Y P O P O P O O O O Y", "tags": "100010010110110111110011000011111010011100101100100110011100101100100111222212212121221211222221122221211212112212211212111111212112211222111111111111111111111111111111", "positions_angstrom": [[1.278, 2.745, 10.911], [0.858, 0.258, 6.659], [0.683, 7.931, 6.311], [0.767, 7.976, 7.942], [5.097, 3.189, 11.884], [5.648, 7.048, 6.566], [1.409, 3.101, 6.724], [5.734, 8.174, 16.862], [6.904, 7.275, 5.514], [6.253, 2.012, 14.295], [5.496, 3.5, 14.363], [8.52, 2.298, 8.187], [4.831, 0.778, 17.198], [4.326, 0.657, 11.531], [2.857, 6.079, 8.031], [5.23, 0.807, 14.115], [10.572, 5.976, 12.458], [4.756, 2.035, 10.766], [10.196, 6.46, 10.972], [9.997, 1.733, 12.6], [10.346, 3.455, 6.466], [1.143, 9.414, 5.777], [10.487, 2.964, 15.353], [9.795, 4.104, 16.273], [4.306, 6.373, 5.91], [8.108, 4.556, 6.965], [7.948, 8.412, 7.598], [8.141, 2.042, 5.714], [6.231, 10.109, 18.831], [7.469, 2.519, 9.451], [5.792, 8.696, 14.438], [2.029, 8.238, 9.874], [7.222, 9.354, 11.01], [8.178, 8.204, 5.978], [8.491, 1.546, 12.05], [1.36, 10.481, 8.182], [1.685, 6.778, 5.784], [3.636, 2.743, 9.849], [6.548, 9.518, 9.591], [1.763, 2.52, 13.537], [8.206, 0.493, 6.267], [6.148, 6.028, 7.714], [5.121, 4.361, 12.97], [6.993, 0.261, 7.362], [10.546, 4.362, 12.625], [1.497, 2.423, 15.113], [1.627, 2.932, 8.311], [8.802, 3.104, 6.79], [9.903, 8.842, 9.728], [5.395, 8.51, 7.295], [6.852, 3.969, 9.216], [8.407, 2.505, 10.766], [4.184, 6.746, 10.396], [9.749, 0.4, 6.782], [2.838, 5.842, 6.437], [2.182, 3.496, 9.754], [9.216, 7.334, 10.027], [7.441, 1.959, 13.204], [6.639, 9.308, 8.031], [1.596, 1.596, 6.091], [0.644, 2.869, 12.365], [2.412, 4.269, 6.152], [8.038, 7.911, 11.068], [6.118, 1.692, 9.883], [9.667, 7.594, 5.788], [8.064, 9.692, 5.272], [2.852, 6.61, 9.623], [0.899, 9.18, 9.032], [7.376, 5.182, 8.282], [8.454, 6.217, 9.082], [6.273, 5.435, 12.85], [2.086, 5.083, 10.093], [4.994, 6.773, 22.799], [4.664, 8.523, 24.61], [3.515, 10.273, 24.184], [7.472, 5.023, 24.564], [9.081, 7.835, 17.597], [9.917, 8.526, 24.607], [7.515, 10.276, 22.604], [0.328, 5.335, 16.703], [0.851, 1.523, 23.078], [2.49, 6.212, 15.098], [6.108, 5.022, 23.086], [1.247, 3.129, 19.07], [3.518, 3.273, 24.182], [2.22, 5.028, 24.56], [2.734, 10.243, 18.652], [7.521, 6.767, 22.602], [6.14, 8.55, 21.044], [7.303, 10.257, 20.517], [4.991, 3.273, 22.791], [4.99, 10.276, 22.8], [10.242, 6.777, 22.794], [2.219, 1.523, 24.55], [9.916, 5.028, 24.61], [2.276, 10.522, 20.548], [4.78, 5.442, 16.633], [8.771, 6.774, 24.187], [6.106, 1.525, 23.089], [9.914, 1.519, 24.606], [8.77, 3.274, 24.192], [9.543, 6.675, 13.514], [2.266, 3.277, 22.598], [9.918, 1.952, 19.307], [4.445, 9.39, 17.885], [7.521, 3.274, 22.606], [0.714, 1.12, 20.732], [10.242, 3.277, 22.802], [6.154, 1.508, 21.0], [7.013, 0.986, 17.448], [10.236, 10.273, 22.789], [7.475, 8.523, 24.556], [2.392, 6.877, 20.326], [2.266, 10.27, 22.597], [2.27, 6.773, 22.598], [7.276, 3.147, 20.447], [10.596, 4.907, 18.981], [4.66, 1.528, 24.61], [4.467, 9.831, 13.029], [3.518, 6.772, 24.185], [3.877, 5.527, 20.652], [2.854, 3.704, 20.36], [5.65, 6.753, 20.338], [8.656, 8.836, 19.878], [9.214, 3.756, 20.088], [1.494, 8.599, 20.858], [0.857, 5.027, 23.083], [1.921, 6.081, 18.514], [2.223, 8.525, 24.554], [8.468, 4.843, 15.766], [7.215, 6.905, 19.045], [8.769, 10.273, 24.186], [7.472, 1.528, 24.565], [2.93, 5.154, 16.904], [4.085, 7.827, 19.403], [4.662, 5.019, 24.605], [0.855, 8.527, 23.079], [6.104, 8.524, 23.086], [1.236, 5.098, 20.811], [6.363, 4.912, 20.907], [6.929, 2.157, 15.779], [8.546, 1.379, 20.596], [6.789, 2.881, 18.431], [2.503, 3.281, 16.07], [3.618, 3.853, 18.469], [6.514, 4.233, 16.564], [9.579, 3.48, 17.744], [3.654, 5.084, 13.216], [7.293, 9.964, 16.061], [3.728, 7.649, 13.346], [8.188, 10.522, 11.563], [6.099, 9.009, 12.085], [7.18, 7.229, 13.117], [6.625, 8.646, 15.712], [0.766, 9.043, 15.398], [2.575, 10.054, 13.901], [7.716, 7.61, 15.309], [9.928, 7.254, 15.673], [2.928, 6.421, 13.621], [8.895, 0.829, 18.042], [8.637, 7.57, 19.019], [3.332, 1.771, 20.269], [2.045, 9.85, 15.308], [1.731, 0.898, 15.81], [9.62, 6.545, 19.618], [3.122, 9.293, 16.234], [1.603, 6.473, 12.803], [3.11, 1.84, 17.826]]}, "notes_on_the_results": {"known_limit": "The melt's height was fixed by an assumed volume for each oxide, mostly near its crystal's, so the added thickness largely repeats that input, and says little about which volumes suit a glass. Also, the blank's own HfO₂ opens about two Si–O–Si bridges a cell, and leaves about four more oxygens on one Si, so a gain in bridges against the blank needn't mean that a layer makes any. "}, "run_times": ["melt and quench of 2 cells with the learned potential PET-MAD, 64 runs (168 atoms): 2,067 to 4,628 s each on 4 vCPUs (AMD EPYC, Intel Xeon).", "r²SCAN relaxation, 128 runs (168 atoms): 126 to 1,154 s each on 16 vCPUs (AMD EPYC, Intel Xeon).", "HSE06 single point, 4 runs (168 atoms): 426 to 1,003 s each on 16 vCPUs (AMD EPYC, Intel Xeon)."]}